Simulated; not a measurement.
{"formula": "Ca2MgAu4Al3", "space_group": "P-4m2", "property": "plasma frequency and Fermi velocity", "method": {"name": "r²SCAN", "program": "The DFT code and BoltzTraP2 26.3.1", "known_error": "In our tests on 28 metals, its plasma frequencies missed the measured ones by 13% in the median and were mostly too high, most of all in the magnets Fe and FeSn, at 1.7 and 2.6 times the measured."}, "notes": ["BoltzTraP2 interpolated the bands from 1560 irreducible k-points. The sums over the Fermi surface are at 300 K, without spin–orbit coupling. The plasma frequency is Drude's, unscreened. All electrons are taken to have one mean free path λ, which isn't calculated. Correlations that make electrons heavier are left out."], "structure": {"cell": {"a": 4.428, "c": 10.564}, "sites": [["Ca", "2g", 0, 0.5, 0.2592], ["Mg", "1a", 0, 0, 0], ["Au", "1c", 0.5, 0.5, 0.5], ["Au", "1d", 0, 0, 0.5], ["Au", "2g", 0, 0.5, 0.8608], ["Al", "1b", 0.5, 0.5, 0], ["Al", "2g", 0, 0.5, 0.6245]], "relaxed_in": "r²SCAN", "starting_structure": "a calculated one from the Alexandria database"}, "values": {"plasma_frequency_eV": 5.16, "rms_fermi_velocity_1e5_m_per_s": 6.53, "resistivity_times_mean_free_path_1e-16_ohm_m2": 12.7, "lowest_plasma_frequency_eV": 4.15, "highest_plasma_frequency_eV": 5.59, "resistivity_times_mean_free_path_along_best_axis_1e-16_ohm_m2": 10.8, "resistivity_times_mean_free_path_along_worst_axis_1e-16_ohm_m2": 19.3}, "ground_state": {"method": "r²SCAN", "program": "dft", "energy_above_hull_meV_per_atom": 28, "magnetic_order": "none"}, "notes_on_the_results": {"notes": ["The plasma frequency is 5.59 eV in the ab plane and 4.15 along c, with a root mean square of 5.16. On their own k-mesh, these sums have 0.50 states per eV and atom at the Fermi level.", "The resistivity times λ is 10.8 × 10⁻¹⁶ Ω m² in the ab plane and 19.3 along c, with a harmonic mean of 12.7."]}, "run_times": {"this_property": ["r²SCAN single point with band energies (10 atoms, 256 k-points, bands at 50 k-points): 27 s on 4 vCPUs (AMD EPYC).", "r²SCAN single point with band energies, 9 runs (10 atoms, 256 k-points): from 14 s (bands at 252 k-points) to 29 s (bands at 780 k-points) on 16 vCPUs (AMD EPYC), summing to 3.2 min.", "BoltzTraP2, band interpolation and Boltzmann transport, 5 runs (10 atoms, 8 bands): from 6 s (50 irreducible k-points) to 25 s (1,560 irreducible k-points) on 4 vCPUs (AMD EPYC), summing to 61 s.", "Together these used 58 vCPU-minutes."]}}